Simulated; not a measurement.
{"formula": "YbNi4Cd", "space_group": "F-43m", "property": "surface energy and work function", "of": {"face": "(1 1 1)", "terminations": ["half a plane of Cd, with Ni at 0.49 Å beneath it as cut", "half a plane of Cd, with 3 Ni at 1.50 Å beneath it as cut"]}, "method": {"name": "r²SCAN on a slab", "program": "dft"}, "notes": ["The cut leaves half of one plane on each side, and a face that ends in a whole plane can have very different values.", "The cut breaks 28.8 Ni–Cd (2.87 Å), 14.4 Ni–Ni (2.44 Å), 14.4 Yb–Ni (2.88 Å) and 9.6 Yb–Cd (3.00 Å) bonds per nm², for the two new faces together.", "The slab's two sides differ, so its energy and stress are their means, and any pair of numbers is in the order of the terminations.", "The slab is bare and stoichiometric. A learned potential (PET-OMat) chose its cut and starting positions, from which r²SCAN relaxed it, with its middle held.", "The values leave out spin–orbit coupling.", "The remaining notes are on the crystal's structure and ground state.", "r²SCAN binds trivalent Yb too weakly, by about 0.6 eV for each Yb atom beyond its usual error, and divalent YbCl₂ by 0.4, in our tests against measurement. It also puts Yb's filled 4f levels too high, which narrows the gap of a compound of divalent Yb or closes it.", "r²SCAN can give a metal moments that are too large, or that the real one lacks, and can choose the wrong order."], "caution": "Some of these results are doubtful; see the notes after them.", "structure": {"cell": {"a": 6.938}, "sites": [["Yb", "4a", 0, 0, 0], ["Ni", "16e", 0.6243, 0.6243, 0.6243], ["Cd", "4c", 0.25, 0.25, 0.25]], "relaxed_in": "r²SCAN", "starting_structure": "a calculated one from the Materials Project", "slab": {"atoms": 48, "thickness_A": 16.0, "surface_cell": {"a": 4.91, "b": 8.5, "gamma": 90.0}}}, "values": {"mean_surface_energy_J_per_m2": null, "work_function_eV": null}, "ground_state": {"method": "r²SCAN", "program": "dft", "energy_above_hull_meV_per_atom": 0, "magnetic_order": "antiferromagnetic"}, "notes_on_the_results": {"notes": ["Those differ slightly, which adds to the error of any difference between the runs, and can by itself fail a check.", "The slab, or the cell that it's set against, may not have kept the crystal's state of spins and orbitals. So its figures are unreliable, and none is given as a value."], "on_the_method": {"known_error": "None applies, since it gives no value."}}, "run_times": {"this_property": ["The learned potential PET-OMat, first guess at the structure, which DFT may not use (12 atoms): 6 s on 4 vCPUs (AMD EPYC).", "The learned potential PET-OMat, screening and relaxations of candidate slabs, 3 runs (at most 96 atoms): from 28 s (1 face) to 1.7 min (7 faces) on 16 vCPUs (AMD EPYC), summing to 3.0 min.", "r²SCAN relaxation in a fixed cell, 6 runs (spin-polarised, cell with vacuum): from 96 s (24 atoms, 64 k-points, 4 steps) to 53 min (72 atoms, 16 k-points, 6 steps) on 16 vCPUs (Intel Xeon), summing to 2.6 h.", "r²SCAN single point, with its SCF unconverged, 2 runs (spin-polarised, cell with vacuum): 21 min (24 atoms, 144 k-points) and 3.1 h (36 atoms, 72 k-points) on 16 vCPUs (Intel Xeon).", "r²SCAN single point, 2 runs (spin-polarised, cell with vacuum): 36 min (24 atoms, 144 k-points) and 4.5 h (36 atoms, 72 k-points) on 32 vCPUs (Intel Xeon).", "r²SCAN single point, 9 runs (spin-polarised): from 4.2 min (12 atoms, 1,296 k-points) to 55 min (60 atoms, 49 k-points, cell with vacuum) on 16 vCPUs (Intel Xeon), summing to 3.5 h.", "r²SCAN single point (72 atoms, 36 k-points, spin-polarised, cell with vacuum): 32 min on 32 vCPUs (Intel Xeon).", "r²SCAN relaxation in a fixed cell, with its SCF unconverged (36 atoms, 32 k-points, spin-polarised, cell with vacuum): 94 min on 16 vCPUs (Intel Xeon).", "r²SCAN relaxation in a fixed cell (36 atoms, 32 k-points, spin-polarised, cell with vacuum, 5 steps): 4.6 h on 32 vCPUs (Intel Xeon).", "Together these used 507 vCPU-hours.", "These runs were for 7 cuts of its faces together."]}}